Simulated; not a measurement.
{"material": "P4/mbm Mo₃B₂(100) on Pm-3m ZrIr₃(100)", "family": "joints between two conductors", "design": {"substrate": "ZrIr3", "film": "Mo3B2", "fit": 1}, "method": "One abrupt interface between two stoichiometric slabs in vacuum, at 0 K, with the film strained to the substrate. Indices are on the axes of each space group's standard setting. Each crystal was relaxed beforehand in r²SCAN+rVV10 in VASP. The learned potential PET-MAD ranked its faces and endings, and with D3 chose the arrangement, and but for magnetic metals and some other magnets set the film's thinning and inner displacements and each slab's far face, which DFT holds as they are. r²SCAN+rVV10 in our DFT code (PAW, 480 eV, dipole correction) relaxed up to 6 Å on each side of the interface, and the same atoms of each slab alone, for up to three pairs of endings. The values are those of the pair with the highest work of separation less the cost of its two cuts, which is the potential's less what the bare slabs gain in DFT.", "check_against_measurements": {"summary": "The works were compared with published values for 30 pairs. The 6 pairs of solid elements, whose values rest on estimated surface energies, were 0.27 J/m² off (root mean square), but the 24 of a metal on a carbide, nitride or boride, mostly measured as liquid drops and then raised by 28% (the median by which the solid metals' calculated surface energies exceed their liquids' measured surface tensions), were 1.3 J/m² too high on average, and their differences hardly beat predicting none (1.15 against 1.26 J/m²). The work functions of 41 faces, nearly all of elements, were 0.31 eV off, and 0.11 eV too low on average. Works between other compounds, and the distance, are unchecked. About a fifth of the library was added after this comparison: most of its magnets, ordered alloys and semimetals, every crystal of over 24 atoms, and those with Pr, Nd or a noble gas.", "properties": {"work of separation": {"bar": "missed, with an error in a change of 1.18 J/m², against a bar of 0.45 and 1.44 for predicting no change", "least_change_taken_as_resolved": "1.45 J/m²"}, "contact potential": {"bar": "missed, with an error in a change of 0.41 eV, against a bar of 0.30 and 0.82 for predicting no change", "least_change_taken_as_resolved": "0.45 eV"}}}, "warnings": ["Nothing tests how far the two crystals would react in time, or whether this interface could be grown. Other faces, endings or oxygen contents can give very different values."], "substrate": {"formula": "ZrIr3", "space_group": "Pm-3m", "lattice_lengths_A": [3.943, 3.943, 3.943], "face": "(100)", "cells_in_the_ending": 1, "outer_planes_before_relaxing": "Ir₂, ZrIr at 2.0 Å", "on_the_relaxed_bare_face": "each element's outermost atom lies at a depth of 0.0 Å for Ir and 1.9 Å for Zr", "bare_work_function_eV": 5.13}, "film": {"formula": "Mo3B2", "space_group": "P4/mbm", "lattice_lengths_A": [6.01, 6.01, 3.142], "face": "(100)", "cells_in_the_ending": 1, "outer_planes_before_relaxing": "Mo, B at 0.4 Å, Mo at 1.0 Å, B at 1.7 Å", "on_the_relaxed_bare_face": "each element's outermost atom lies at a depth of 0.0 Å for Mo and 0.3 Å for B", "note": "The lattice lengths are the unstrained crystal's, and the bare levels the strained film's.", "bare_work_function_eV": 4.54}, "fit": "4 cells of Mo₃B₂(100) on 5 of ZrIr₃(100), with [012] along [012], in 77.7 Å² and 140 atoms; the film is strained by +3.7% and −0.8% in the plane and −0.8% along its normal", "values": {"work_of_separation_J_per_m2": 5.78, "shortest_distance_across_A": 2.13, "contact_potential_eV": -0.6}, "standard_errors": {"work_of_separation_J_per_m2": 0.09, "contact_potential_eV": 0.12, "shortest_distance_across_A": 0.01}, "definitions": {"work_of_separation_J_per_m2": "The energy to part the interface into two relaxed slabs, with the film still strained.", "shortest_distance_across_A": "The shortest distance between an atom of the substrate and one of the film.", "contact_potential_eV": "The film's work function less the substrate's, on the bare faces that join.", "standard_errors": "Rough allowances for tied endings, a field in a slab, charge in r²SCAN's bands or a semimetal's gap on the k-mesh. They aren't statistical, and leave out the method's own error."}, "search": ["the learned potential PET-MAD, with D3's dispersion, relaxed 48 placings of 6 pairs of endings, and has a work of separation of 5.84 J/m² for this one", "ZrIr₃ ends, before relaxing and in one cell of its face, in Ir₂, ZrIr at 2.0 Å", "Mo₃B₂ ends, before relaxing and in one cell of its face, in Mo, B at 0.4 Å, Mo at 1.0 Å, B at 1.7 Å"], "other_endings": ["in the same DFT with Mo₃B₂ ending in B, Mo at 0.4 Å, Mo at 1.3 Å, B at 1.7 Å, which ranks 0.08 J/m² behind: contact potential −0.35 eV and work of separation 5.97 J/m², with a bare work function of 4.78 eV for Mo₃B₂ and B–Ir nearest across (its joined cell's furthest atom, of B, moved 1.42 Å; less sure, for a rearranged joined cell, a rearranged bare slab and the start of a reaction or of mixing)", "in the same DFT with Mo₃B₂ ending in Mo, B at 0.7 Å, Mo at 1.0 Å, Mo at 2.0 Å, which ranks 0.41 J/m² behind: contact potential −1.26 eV and work of separation 5.65 J/m², with a bare work function of 3.87 eV for Mo₃B₂ and B–Ir nearest across (its joined cell's furthest atom, of Ir, moved 0.42 Å)", "another pair of endings ties with the first, in this ranking or in the potential's alone, so its values could have come first"], "bonding": "shortest distance across 2.13 Å (B–Ir, the film's atom first); contacts within 1.17 times their covalent radii and 0.7 Å of both atoms' shortest: B–Ir 10.3 per nm² at 2.13–2.59 Å, Mo–Ir 25.7 per nm² at 2.49–3.07 Å", "structure": {"cell_A": [[3.943, 7.885, 0.0], [-7.885, 3.943, 0.0], [0.0, 0.0, 35.84]], "symbols": "Zr Ir Ir Ir Zr Ir Ir Ir Zr Ir Ir Ir Zr Ir Ir Ir Zr Ir Ir Ir Zr Ir Ir Ir Zr Ir Ir Ir Zr Ir Ir Ir Zr Ir Ir Ir Zr Ir Ir Ir Zr Ir Ir Ir Zr Ir Ir Ir Zr Ir Ir Ir Zr Ir Ir Ir Zr Ir Ir Ir Mo B Mo B Mo Mo B Mo B Mo Mo B Mo B Mo Mo B Mo B Mo Mo B Mo B Mo Mo B Mo B Mo Mo B Mo B Mo Mo B Mo B Mo Mo B Mo B Mo Mo B Mo B Mo Mo B Mo B Mo Mo B Mo B Mo Mo B Mo B Mo Mo B Mo B Mo Mo B Mo B Mo Mo B Mo B Mo", "substrate_atoms": 60, "positions_from_the_learned_potential_A": [[-3.94, 3.94, 6.85], [-1.97, 5.91, 6.9], [-3.94, 5.91, 8.79], [-1.97, 3.94, 8.79], [-3.94, 3.94, 10.81], [-1.97, 5.91, 10.76], [-3.92, 5.91, 12.76], [-1.97, 3.95, 12.77], [-3.97, 3.89, 14.73], [-1.96, 5.95, 14.76], [-4.11, 5.94, 16.73], [-2.0, 3.94, 16.55], [-3.94, 7.88, 6.85], [-1.97, 9.85, 6.9], [-3.94, 9.85, 8.79], [-1.97, 7.89, 8.79], [-3.94, 7.89, 10.81], [-1.97, 9.86, 10.76], [-3.94, 9.84, 12.76], [-1.98, 7.89, 12.75], [-4.0, 7.83, 14.72], [-2.0, 9.86, 14.73], [-3.94, 9.87, 16.57], [-1.85, 7.92, 16.61], [-7.88, 3.94, 6.85], [-5.91, 5.91, 6.9], [0.0, 1.97, 8.79], [-5.91, 3.94, 8.79], [3.94, 7.89, 10.81], [-5.91, 5.91, 10.76], [-0.02, 1.99, 12.74], [-5.9, 3.95, 12.74], [-7.87, 3.96, 14.67], [-5.9, 5.89, 14.68], [0.11, 1.97, 16.6], [-5.96, 3.94, 16.75], [0.0, 3.94, 6.85], [1.97, 5.91, 6.9], [0.0, 5.91, 8.79], [-5.91, 7.89, 8.79], [-0.0, 3.94, 10.81], [1.97, 5.91, 10.76], [-0.01, 5.91, 12.76], [-5.91, 7.89, 12.75], [0.06, 3.98, 14.74], [1.96, 5.93, 14.76], [-0.01, 5.96, 16.77], [1.99, 4.03, 17.21], [0.0, 7.88, 6.85], [-1.97, 1.97, 6.9], [0.0, 9.85, 8.79], [1.97, 7.89, 8.79], [-0.0, 7.89, 10.81], [-1.97, 1.97, 10.76], [-3.94, 1.98, 12.74], [1.97, 7.87, 12.74], [0.0, 7.93, 14.65], [-1.96, 1.94, 14.72], [-3.85, 1.99, 17.29], [1.91, 7.9, 16.64], [-5.34, 4.49, 28.99], [-1.38, 7.45, 28.69], [-3.81, 6.64, 28.24], [-6.09, 5.88, 27.42], [-1.44, 5.79, 27.13], [-4.31, 4.83, 26.27], [-3.17, 6.85, 25.89], [-6.78, 5.65, 25.18], [-4.47, 6.42, 24.54], [-2.31, 5.5, 24.18], [-5.27, 4.51, 23.27], [-1.52, 7.4, 22.89], [-3.83, 6.64, 22.28], [-6.13, 5.87, 21.52], [-1.34, 5.82, 21.22], [-4.36, 4.77, 20.37], [-3.18, 6.81, 20.12], [-6.52, 5.72, 19.0], [-4.34, 6.38, 18.77], [-2.22, 5.58, 18.52], [-0.41, 9.41, 28.99], [-0.4, 4.49, 28.69], [-2.83, 3.68, 28.24], [-5.11, 2.92, 27.42], [-0.46, 2.83, 27.13], [-3.32, 1.87, 26.27], [-2.18, 3.9, 25.89], [-1.85, 10.58, 25.18], [-3.49, 3.46, 24.54], [-1.32, 2.54, 24.18], [-0.34, 9.44, 23.27], [-0.53, 4.44, 22.88], [-2.82, 3.67, 22.27], [-5.16, 2.89, 21.54], [-0.36, 2.86, 21.19], [-3.43, 1.85, 20.33], [-2.17, 3.92, 20.05], [-1.79, 10.59, 19.09], [-3.38, 3.54, 18.67], [-1.34, 2.5, 18.57], [0.57, 6.46, 28.99], [0.59, 1.53, 28.69], [2.1, 8.61, 28.24], [-0.18, 7.85, 27.42], [-7.36, 3.81, 27.13], [1.6, 6.8, 26.27], [-1.2, 0.94, 25.89], [-0.87, 7.62, 25.18], [1.44, 8.39, 24.54], [3.61, 7.47, 24.18], [0.65, 6.48, 23.27], [0.45, 1.49, 22.88], [2.08, 8.61, 22.27], [-0.22, 7.84, 21.52], [-7.27, 3.86, 21.2], [1.55, 6.77, 20.33], [-1.25, 0.92, 20.1], [-0.7, 7.68, 19.05], [1.51, 8.43, 18.69], [3.69, 7.62, 18.49], [1.56, 3.5, 28.99], [-2.37, 10.41, 28.69], [-4.8, 9.59, 28.24], [0.81, 4.89, 27.42], [-2.43, 8.74, 27.13], [-5.3, 7.79, 26.27], [-4.15, 9.81, 25.89], [0.12, 4.66, 25.18], [2.43, 5.43, 24.54], [-3.29, 8.45, 24.18], [1.64, 3.53, 23.27], [-2.52, 10.36, 22.87], [-4.8, 9.6, 22.25], [0.77, 4.87, 21.53], [-2.35, 8.76, 21.18], [-5.37, 7.77, 20.33], [-4.13, 9.84, 20.0], [0.24, 4.7, 19.09], [2.54, 5.54, 18.63], [-3.36, 8.34, 18.53]], "relaxed_positions_A": [[-3.94, 3.94, 6.85], [-1.97, 5.91, 6.9], [-3.94, 5.91, 8.79], [-1.97, 3.94, 8.79], [-3.94, 3.94, 10.81], [-1.97, 5.91, 10.76], [-3.92, 5.91, 12.75], [-1.96, 3.95, 12.76], [-3.97, 3.9, 14.7], [-1.97, 5.93, 14.77], [-4.1, 5.95, 16.69], [-2.02, 3.94, 16.54], [-3.94, 7.88, 6.85], [-1.97, 9.85, 6.9], [-3.94, 9.85, 8.79], [-1.97, 7.89, 8.79], [-3.94, 7.89, 10.81], [-1.97, 9.86, 10.76], [-3.93, 9.86, 12.76], [-1.98, 7.89, 12.74], [-3.97, 7.85, 14.7], [-1.98, 9.87, 14.74], [-3.96, 9.86, 16.54], [-1.84, 7.93, 16.61], [-7.88, 3.94, 6.85], [-5.91, 5.91, 6.9], [0.0, 1.97, 8.79], [-5.91, 3.94, 8.79], [3.94, 7.89, 10.81], [-5.91, 5.91, 10.76], [-0.02, 1.98, 12.74], [-5.92, 3.96, 12.74], [-7.87, 3.96, 14.68], [-5.91, 5.91, 14.7], [0.12, 1.97, 16.6], [-5.94, 3.93, 16.76], [0.0, 3.94, 6.85], [1.97, 5.91, 6.9], [0.0, 5.91, 8.79], [-5.91, 7.89, 8.79], [-0.0, 3.94, 10.81], [1.97, 5.91, 10.76], [-0.01, 5.92, 12.75], [-5.91, 7.88, 12.75], [0.04, 3.98, 14.74], [1.95, 5.92, 14.76], [0.01, 5.95, 16.81], [2.0, 4.0, 17.28], [0.0, 7.88, 6.85], [-1.97, 1.97, 6.9], [0.0, 9.85, 8.79], [1.97, 7.89, 8.79], [-0.0, 7.89, 10.81], [-1.97, 1.97, 10.76], [-3.94, 1.98, 12.74], [1.97, 7.87, 12.74], [0.0, 7.92, 14.63], [-1.96, 1.95, 14.73], [-3.86, 1.98, 17.3], [1.9, 7.91, 16.63], [-5.34, 4.47, 29.02], [-1.39, 7.43, 28.72], [-3.82, 6.62, 28.26], [-6.1, 5.86, 27.45], [-1.45, 5.77, 27.16], [-4.31, 4.81, 26.29], [-3.17, 6.84, 25.92], [-6.78, 5.63, 25.2], [-4.48, 6.4, 24.57], [-2.31, 5.48, 24.21], [-5.27, 4.49, 23.3], [-1.54, 7.38, 22.91], [-3.83, 6.62, 22.29], [-6.14, 5.85, 21.55], [-1.38, 5.79, 21.24], [-4.41, 4.75, 20.38], [-3.19, 6.81, 20.1], [-6.6, 5.69, 19.06], [-4.4, 6.39, 18.74], [-2.26, 5.55, 18.51], [-0.42, 9.4, 29.02], [-0.4, 4.47, 28.72], [-2.83, 3.66, 28.26], [-5.11, 2.9, 27.45], [-0.46, 2.81, 27.16], [-3.33, 1.86, 26.29], [-2.18, 3.88, 25.92], [-1.86, 10.56, 25.2], [-3.49, 3.44, 24.57], [-1.32, 2.52, 24.21], [-0.34, 9.43, 23.32], [-0.55, 4.42, 22.91], [-2.83, 3.65, 22.28], [-5.16, 2.88, 21.57], [-0.37, 2.84, 21.22], [-3.44, 1.82, 20.38], [-2.17, 3.91, 20.05], [-1.79, 10.57, 19.07], [-3.4, 3.52, 18.69], [-1.36, 2.48, 18.55], [0.57, 6.44, 29.02], [0.58, 1.52, 28.72], [2.1, 8.59, 28.26], [-0.18, 7.83, 27.45], [-7.36, 3.8, 27.16], [1.6, 6.78, 26.29], [-1.2, 0.92, 25.92], [-0.87, 7.6, 25.2], [1.44, 8.37, 24.57], [3.61, 7.45, 24.21], [0.65, 6.48, 23.31], [0.44, 1.47, 22.91], [2.09, 8.59, 22.28], [-0.23, 7.82, 21.56], [-7.3, 3.83, 21.22], [1.5, 6.74, 20.37], [-1.24, 0.9, 20.08], [-0.75, 7.66, 19.08], [1.47, 8.4, 18.69], [3.67, 7.57, 18.49], [1.56, 3.48, 29.02], [-2.37, 10.39, 28.72], [-4.8, 9.58, 28.26], [0.8, 4.87, 27.45], [-2.43, 8.73, 27.16], [-5.3, 7.77, 26.29], [-4.16, 9.79, 25.92], [0.12, 4.65, 25.2], [2.42, 5.41, 24.57], [-3.29, 8.44, 24.21], [1.64, 3.52, 23.33], [-2.52, 10.34, 22.9], [-4.81, 9.58, 22.27], [0.76, 4.86, 21.57], [-2.36, 8.75, 21.21], [-5.4, 7.75, 20.39], [-4.13, 9.83, 20.02], [0.2, 4.69, 19.09], [2.52, 5.52, 18.68], [-3.36, 8.35, 18.53]], "largest_force_eV_per_A": 0.037}, "run_times": ["structure search with the learned potential PET-MAD and D3 (140 atoms): 505 s on 16 vCPUs (AMD EPYC).", "r²SCAN+rVV10 relaxation of a slab in our DFT code, 7 runs (60 to 140 atoms): 28 to 284 s each on 16 vCPUs (AMD EPYC, Intel Xeon).", "r²SCAN+rVV10 single point of a slab in our DFT code, 7 runs (60 to 140 atoms): 23 to 401 s each on 16 vCPUs (AMD EPYC, Intel Xeon)."]}